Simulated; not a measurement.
{"formula": "Fr3CoF6", "space_group": "P-1", "property": "a calculation that gave no result", "of": {"calculation": "a swap", "settings": {"elements": "metals"}}, "method": {"name": "a swap, for the crystal as relaxed in r²SCAN+U (U = 2.3 eV on Co)", "program": "dft"}, "notes": ["The remaining notes are on the crystal's structure and ground state.", "Nearly all the compounds of Fr from which the hull is built are copies of like elements' compounds, so a missing competing phase is likelier than usual.", "In our tests on five chlorides and bromides, the gap in r²SCAN with a U was up to 1.5 eV too narrow. We have tested no fluoride, whose gap may be several eV too narrow.", "r²SCAN+U can choose the wrong magnetic order, or give one to a crystal that really has none.", "With a U, an order of the d orbitals can distort a crystal far more than it really does."], "structure": {"cell": {"a": 6.639, "b": 6.677, "c": 6.858, "alpha": 61.02, "beta": 61.83, "gamma": 60.44}, "sites": [["Fr", "1a", 0, 0, 0], ["Fr", "2i", 0.2507, 0.2437, 0.2629], ["Co", "1h", 0.5, 0.5, 0.5], ["F", "2i", 0.2662, 0.3346, 0.6616], ["F", "2i", 0.2784, 0.7413, 0.6607], ["F", "2i", 0.3649, 0.7016, 0.2484]], "relaxed_in": "r²SCAN+U (U = 2.3 eV on Co)", "starting_structure": "a guess, made by putting other elements into another crystal's structure, with its cell estimated from like compounds, by learned potentials and a fit to DFT's volumes"}, "ground_state": {"method": "r²SCAN+U", "program": "dft", "energy_above_hull_meV_per_atom": 0, "magnetic_order": "antiferromagnetic"}, "notes_on_the_results": {"notes": ["It was stopped before it finished.", "The remaining notes are on the crystal's structure and ground state.", "The crystal's relaxation began in space group Fm-3m with 10 atoms in the primitive cell, and didn't keep that symmetry."]}, "run_times": {"this_calculation": ["Choice of a supercell: 2 s on 16 vCPUs (AMD EPYC).", "r²SCAN+U relaxation in a fixed cell, with its SCF unconverged, 7 runs (60 atoms, 8 k-points, spin-polarised): 12 to 29 min each on 16 vCPUs (Intel Xeon), summing to 2.2 h.", "r²SCAN+U relaxation in a fixed cell, 2 runs (60 atoms, 8 k-points, spin-polarised): 2.2 h (30 steps) and 3.5 h (38 steps) on 16 vCPUs.", "r²SCAN+U relaxation in a fixed cell, 2 runs (60 atoms, 8 k-points, spin-polarised): 1.8 h (7 steps) and 6.4 h (28 steps) on 32 vCPUs (Intel Xeon).", "r²SCAN+U single point, 4 runs (spin-polarised): from 46 s (20 atoms, 54 k-points) to 27 min (60 atoms, 18 k-points) on 16 vCPUs, summing to 34 min.", "r²SCAN+U single point (60 atoms, 8 k-points, spin-polarised): 14 min on 32 vCPUs (Intel Xeon).", "r²SCAN+U relaxation in a fixed cell, unfinished, 5 runs (60 atoms, 8 k-points, spin-polarised): 5.0 h each on 32 vCPUs (Intel Xeon), summing to 25 h.", "r²SCAN+U single point, with its SCF unconverged (60 atoms, 8 k-points, spin-polarised): 18 min on 16 vCPUs (Intel Xeon).", "Together these used 1208 vCPU-hours."]}}